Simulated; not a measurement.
{"formula": "Ca2CrNi3P4", "space_group": "P-4m2", "property": "Bader charges", "method": {"name": "r²SCAN, with Bader's analysis of the density", "program": "our DFT code", "known_error": "In our tests on over 100 crystals, our DFT code's and VASP's mean charges of an element differed by 0.01 e in the median, and by about 0.3 e at most, in perchlorates, where our DFT code's match a calculation with all the electrons."}, "notes": ["Sites are numbered by element in the order of the structure's list, and are given only where an element's atoms differ by 0.05 e or more.", "A Bader charge is not an oxidation state: in a salt it's usually smaller, and in an alloy it also counts how the atoms share the space.", "Our own script averages the atoms' charges, and gives any maximum of the density on a bond between two like atoms of a non-metal or metalloid to those atoms.", "Electrons between the atoms, as in an electride, count as an atom's unless the density has a maximum there.", "The remaining notes are on the crystal's structure and ground state.", "r²SCAN puts the magnetic metals Cr, Fe and Co too low in energy beside many of their compounds, so one that has been made can seem unstable, most of all where that element is among its competing phases.", "r²SCAN can give a metal moments that are too large, or that the real one lacks, and can choose the wrong order."], "structure": {"cell": {"a": 3.958, "c": 9.491}, "sites": [["Ca", "2g", 0, 0.5, 0.2627], ["Cr", "1a", 0, 0, 0], ["Ni", "1b", 0.5, 0.5, 0], ["Ni", "2g", 0, 0.5, 0.6137], ["P", "1c", 0.5, 0.5, 0.5], ["P", "1d", 0, 0, 0.5], ["P", "2g", 0, 0.5, 0.8582]], "relaxed_in": "r²SCAN", "starting_structure": "a calculated one from the Alexandria database"}, "values": {"mean_charges_e": {"Ca": 1.39, "Cr": 0.85, "Ni": -0.08, "P": -0.85}, "charges_of_unlike_sites_e": {"Ni1": -0.05, "Ni2": -0.1, "P1": -0.5, "P2": -0.5, "P3": -1.2}, "mean_basin_volumes_Å3": {"Ca": 12.2, "Cr": 11.8, "Ni": 12.7, "P": 18.5}}, "ground_state": {"method": "r²SCAN", "program": "our DFT code", "energy_above_hull_meV_per_atom": 47, "magnetic_order": "ferrimagnetic"}, "run_times": {"this_property": ["Our DFT code, r²SCAN single point with Bader charges (10 atoms, 1,024 k-points, spin-polarised): 57 s on 16 vCPUs (AMD EPYC)."]}}